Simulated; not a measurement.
{"formula": "CeAcVN4", "space_group": "Cmcm", "property": "electric field gradients and quadrupole couplings", "method": {"name": "r²SCAN", "program": "dft", "known_error": "In our tests on 74 crystals, 83 quadrupole couplings of various elements lay typically 10% from the measured ones, and within 25% four times in five, though small ones can be far off."}, "notes": ["The gradients are for atoms at rest. Vzz is the tensor's principal value of largest size. A coupling is the size of eQVzz/h, for the isotope's tabulated quadrupole moment Q (Stone, IAEA, INDC(NDS)-0833, 2021). A site's number counts its element's sites in the structure's order.", "Spin–orbit coupling is left out, which can move the gradients at and beside Ce. In our tests it moved some heavy elements' by next to nothing, and Bi's in Bi₂Se₃ by over half.", "We haven't compared a gradient at Ac with measurement, so the known error doesn't cover it.", "The remaining notes are on the crystal's structure and ground state.", "r²SCAN leaves the 4f electron of trivalent Ce at the Fermi level, which can make an insulator a metal. A partly filled 4f shell has several states in r²SCAN, and a calculation can end in one that is up to 0.1 eV per atom above the lowest."], "caution": "Some of these results are doubtful; see the notes after them.", "values": {"sites": {"Ce": {"Vzz_1e21_V_per_m2": null}, "Ac": {"Vzz_1e21_V_per_m2": -12.6, "asymmetry": 0.87}, "V": {"Vzz_1e21_V_per_m2": 6.22, "asymmetry": 0.11, "Vzz_axis": "along b (towards a neighbouring N)", "isotope": "51V", "quadrupole_coupling_size_MHz": 7.82, "highest_NQR_line_MHz": 1.67}, "N1": {"Vzz_1e21_V_per_m2": -1.86, "asymmetry": 0.79, "isotope": "14N", "quadrupole_coupling_size_MHz": 0.919, "highest_NQR_line_MHz": 0.871}, "N2": {"Vzz_1e21_V_per_m2": -1.55, "asymmetry": 0.43, "isotope": "14N", "quadrupole_coupling_size_MHz": 0.764, "highest_NQR_line_MHz": 0.656}, "N3": {"Vzz_1e21_V_per_m2": 1.51, "asymmetry": 0.82, "isotope": "14N", "quadrupole_coupling_size_MHz": 0.744, "highest_NQR_line_MHz": 0.711}}}, "structure": {"cell": {"a": 5.416, "b": 13.111, "c": 5.501}, "sites": [["Ce", "4c", 0, 0.1063, 0.25], ["Ac", "4c", 0, 0.3913, 0.25], ["V", "4c", 0, 0.7295, 0.25], ["N", "4c", 0, 0.5948, 0.25], ["N", "4c", 0, 0.9457, 0.25], ["N", "8d", 0.25, 0.25, 0]], "relaxed_in": "r²SCAN", "starting_structure": "a calculated one from the Alexandria database"}, "ground_state": {"method": "r²SCAN", "program": "dft", "energy_above_hull_meV_per_atom": 41, "magnetic_order": "none"}, "notes_on_the_results": {"notes": ["In 10²¹ V/m², Vzz comes out as −20.7 (asymmetry 0.14) at Ce. That isn't given as a value, since the f shell may be partly filled, and this calculation can't be relied on for which of its orbitals are filled.", "By Löwdin's projections, V's d orbitals hold 3.43 electrons, and dxy + dx²−y² − (dxz + dyz)/2 − dz² is −0.03, with z along the axis of Vzz. These counts move charge from anions to cations, so they compare only between sites with like neighbours, and to about 0.03 electron. A positive imbalance makes Vzz more positive, but uneven p orbitals, which aren't counted, often outweigh it.", "At Ac, N1, N2 and N3, a coarser mesh of k-points may change the gradient by up to a quarter, or by 0.04 × 10²¹ V/m² where it is small.", "Where the asymmetry is near 1, Vzz's sign and axis say little.", "The remaining notes are on the crystal's structure and ground state.", "The ground state's bands, in r²SCAN, touch or overlap only slightly, and that functional can close a real gap."]}, "run_times": {"this_property": ["r²SCAN single point with electric field gradients, 2 runs (14 atoms): 25 s (480 k-points) and 43 s (972 k-points) on 16 vCPUs (Intel Xeon).", "r²SCAN single point (14 atoms, 480 k-points): 31 s on 16 vCPUs (Intel Xeon).", "Together these used 26 vCPU-minutes."]}}